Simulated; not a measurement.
{"formula": "Fe2O2(TeO3)", "space_group": "P2_1/c", "property": "magnetic ground state among collinear orders", "method": {"name": "r²SCAN+U (U = 2.5 eV on Fe)", "program": "dft", "known_error": "On oxides and halides with a U in our tests, it told rightly whether a magnet has a net moment or is an antiferromagnet in 158 of 184, missed measured ordered moments by 0.3 μB on average, and gave an order to 10 of 11 that really have none. Its competing phases and elements may have used one too. Put on one zero, their energies agreed within 0.13 meV per atom in nine of ten, but about one magnetic run in fifty ended in another state."}, "notes": ["The moments are spins alone, and a site's is that within a sphere whose radius is about 0.4 of its atom's shortest bond.", "A label such as Fe1 counts that element's sites, in the structure's order.", "The values with spin–orbit coupling rest on a further run, with no atom moved and the spins started along c. All the others leave it out.", "In our tests on oxides, the gap in r²SCAN with a U missed measured ones by 0.5 eV on average, and was about as often too wide as too narrow."], "caution": "Some of these results are doubtful; see the notes after them.", "values": {"magnetic_order": "antiferromagnetic", "kind_of_order_is_decided_in_this_method": true, "net_moment_μB_per_formula_unit": 0.0, "site_moments_μB": {"Fe1": [3.88, -3.88], "Fe2": [3.95, -3.95], "O2": [0.09, -0.09], "O3": [0.12, -0.12], "O5": [0.08, -0.08]}, "with_spin_orbit": {"sizes_of_spin_moments_μB": {"Fe": 3.91}}, "without_it_on_the_same_k_points": {"sizes_of_spin_moments_μB": {"Fe": 3.91}}, "list_of_orders": [{"order": "the ground state's order (spins opposed in none of the Fe1–Fe2 pairs at 2.98 Å, all of the Fe1–Fe1 pairs at 3.08 Å, all of the Fe1–Fe2 pairs at 3.47 Å, all at 3.93 Å and all of the Fe2–Fe2 pairs at 5.69 Å)", "energy_meV_per_magnetic_atom": -118}, {"order": "spins opposed in none of the Fe1–Fe2 pairs at 2.98 Å, all of the Fe1–Fe1 pairs at 3.08 Å, all of the Fe1–Fe2 pairs at 3.47 Å, all at 3.93 Å and none of the Fe2–Fe2 pairs at 5.69 Å", "energy_meV_per_magnetic_atom": -115}, {"order": "spins opposed in 1/4 of the Fe1–Fe2 pairs at 2.98 Å, all of the Fe1–Fe1 pairs at 3.08 Å, 3/4 of the Fe1–Fe2 pairs at 3.47 Å, 3/4 at 3.93 Å and half of the Fe2–Fe2 pairs at 5.69 Å", "energy_meV_per_magnetic_atom": -99}, {"order": "parallel spins", "energy_meV_per_magnetic_atom": 0}]}, "structure": {"cell": {"a": 7.699, "b": 4.955, "c": 10.878, "beta": 103.07}, "sites": [["Fe", "4e", 0.0322, 0.0634, 0.3675], ["Fe", "4e", 0.1838, 0.04, 0.0928], ["Te", "4e", 0.3582, 0.5513, 0.3359], ["O", "4e", 0.0519, 0.7505, 0.4847], ["O", "4e", 0.0945, 0.625, 0.7308], ["O", "4e", 0.2321, 0.1056, 0.6851], ["O", "4e", 0.2594, 0.2078, 0.9362], ["O", "4e", 0.4233, 0.6293, 0.6576]], "relaxed_in": "r²SCAN+U (U = 2.5 eV on Fe)", "starting_structure": "a calculated one from the Materials Project"}, "ground_state": {"method": "r²SCAN+U", "program": "dft", "energy_above_hull_meV_per_atom": 1}, "notes_on_the_results": {"notes": ["By their coarse meshes of k-points, the list's energies can be several meV off.", "Spins are parallel out to 2.98 Å, and opposed in all of the Fe1–Fe1 pairs at 3.10 Å and in all of the Fe2–Fe2 pairs at 3.11 Å. The spins form alternating (001) layers, 2.4 to 2.9 Å apart. The pairs that O bridges at over 140° are Fe–O–Fe at 3.87 Å (154°), all opposed.", "This is the lowest state found from 56 collinear starts. The list's distances and energies, per Fe, are from rougher runs with fewer k-points, on the structure relaxed from parallel spins. With the two compared states relaxed and with the full k-points, this state lies 128 meV per Fe below parallel spins. The list leaves out further states, from −90 up."]}}